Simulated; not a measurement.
{"subject": "A step of wet etching: the Hf–O bond of Hf(OH)₃–OHf(OH)₃, attacked in water by F⁻, with 2 further water molecules", "context": "The cluster is a free molecule that stands for one site of HfO₂, with no lattice to hold it. A metal starts with at most four neighbours here, fewer than it has in many solids, and so may react far more easily than its film. Its levels include its uptake of water, which is taken to be fast, so they aren't like for like with a nonmetal's. It can take up only the case's own few waters, which it shares with any second metal, so it may still have too few. The etchant is met in ammonium fluoride and buffered HF. Clusters and etchants are crossed systematically, so this needn't be a workable etch, and one step's rate isn't a film's etch rate.", "cluster_smiles": "[OH][Hf]([OH])([OH])[O:2][Hf:1]([OH])([OH])[OH]", "etchant_smiles": "[F-:3]", "numbered_atoms": "1 is the centre, 2 leaves it, and 3 or an atom like it attacks. Protons on N, O, S and halogens are free to move, so the names are of the starting forms.", "total_charge": -1, "method": {"search": "A learned potential (OrbMol-v2), with a correction for the solvent that we fitted to DFT, searched at random for the complexes, intermediates and saddles, with protons passing directly or by way of the other molecules. It kept only paths on which the named etchant breaks the named bond, though a water may bind the centre too, and which leave the cluster's other bonds whole. So an attack by another of the molecules, on another bond or on a capping group may be faster. It also left out structures with a further bridge to a metal, which can be much lower. Most of that search ran on a quicker network that we taught to copy the potential, which then refined the lowest. A second search tried more of the waters on each metal, and other ways of sharing them and their protons, at the minima and saddles of the likelier paths, and a third did so again at those that then seemed to decide the barrier. DFT converged those that seemed clearly lower, and ωB97M-V chose among them. B3LYP-D4 binds each of a metal's ligands about 10 kJ/mol more weakly than ωB97M-V. That, and its liking for H₃O⁺, were then allowed for in choosing those forms, the paths and the side wells. All structures are closed shells, so no path by way of radicals, or of the solid's own electrons and holes, was searched.", "structures_and_vibrations": "B3LYP-D4 in PySCF, in a C-PCM continuum of water with SMD's radii (but at least 2 Å for metals), then converged the lowest candidates, followed each saddle downhill to both its ends by relaxations in short steps, and gave the vibrations, by differences of its forces. Its basis is def2-SVP on H to F, and def2-TZVP on heavier atoms without the main groups' f functions, with diffuse functions on N, chalcogens and halogens. Every structure, vibration and energy here is from DFT or beyond. ", "energies": "Final energies are single points by PySCF, in the def2-TZVPD basis with density fitting, in SMD's continuum of water at 25 °C, with SMD18's radii for Br and I and at least 2 Å for each metal. Elements past Kr have def2's scalar-relativistic core potentials, and there is no other relativity, no spin–orbit coupling and no counterpoise correction. The second continuum is C-PCM, with 1.2 times the van der Waals radii (1.32 Å for H, and at least 2.4 Å for metals) and no surface tensions. The values in a vacuum are on the same structures. There most ions with two or more negative charges don't bind their last electrons, which only the basis holds in. CCSD(T) is a composite estimate of its basis limit in a vacuum, with ωB97M-V's solvation energy added: Hartree–Fock in quadruple zeta, MP2's correlation extrapolated from triple and quadruple zeta (both by PySCF), and Psi4's DLPNO-CCSD(T) less its local MP2 in triple zeta, with its normal cut-offs, but for a tight one on pairs and looser ones on triples. The bases are jun-cc-pV(n+d)Z for H, B to F and Al to Cl, cc-pwCVnZ for the d block, and aug-cc-pwCVnZ less its highest diffuse shell for the heavier p block, with core potentials from Cu on. The d block's outer cores and the heavier p block's d shells are correlated, and other cores are frozen. On 14 small reactions of ours, the local approximation was 0.014 eV (0.6% of their mean size) from canonical CCSD(T) on average, and at most 0.04 eV (3%), and bound every complex a little too weakly. ωB97M-V was repeated in def2-QZVPPD, as a check of the basis. Psi4 repeated ωB97M-V as a second code, with PCMSolver's IEF-PCM on the same spheres, in the median of five tilings. It began from PySCF's orbitals in a small basis, and took from PySCF SMD's surface tensions and any core potentials' integrals.", "charges_and_bond_orders": "Charges, Wiberg's bond orders (both in intrinsic atomic orbitals) and frontier levels are ωB97M-V's in SMD. Atoms are numbered by their lines in that point's own structure, and angles are in degrees.", "free_energies": "A free energy adds to each method's energy the zero-point and thermal terms of a rigid rotor and harmonic oscillator, with Grimme's free-rotor entropy for soft modes, at 1 mol/L. Each state is the lowest arrangement that was found for it, with no symmetry number or entropy of conformers, so values are for one bond. Changes of conformer and of hydrogen bonds, the moves of protons away from an intermediate's centre or within the reactants' and products' complexes, and a metal's uptake of water are all taken to be fast.", "barriers_and_rates": "The barrier is the largest rise in free energy along the path, from the separate reactants, their complex, or any intermediate that is reached before that rise's top. B3LYP-D4, with estimated thermal terms, judges which minima off the path are so reached. But where such a minimum seemed deep enough to raise the barrier, and its way in lay within about 30 kJ/mol of that top, ωB97M-V at 25 °C settles it for all methods. Every method's barrier is along the path that is lowest by ωB97M-V, which needn't be its own lowest. Rates are Eyring's, with no tunnelling or recrossing. The continuum is that of pure water at 25 °C at every temperature, which is a rough stand-in for a hot or concentrated bath, and its own entropy is counted in the energy. Bringing molecules together costs a gas's entropy here, so a barrier from the separate reactants probably grows too fast with temperature, by roughly 15 kJ/mol in 100 K, and these rates give no reliable activation energy."}, "known_errors": "These calculations missed their check against measurements, in every method. On 31 measured rates of molecules in water, ωB97M-V's barriers are 13 kJ/mol (17%) off on average, which is over a hundredfold in rate. It orders 49 of 53 clearly different pairs of molecules' rates rightly, but its differences are about as far off as the measured ones are large. Against 19 etch rates of Si, Ge and their compounds, each taken as one site's barrier, it's 27 kJ/mol (30%) off, and orders only 16 of 21 clear pairs rightly, so it doesn't predict selectivities. Its 22 activation energies are 30 kJ/mol (51%) too low on average. No molecule tested an oxidation, fluoride's attack on Si, or any bond of Si or Ge but Si–O, and nothing tested HfO₂, ZrO₂, a low-k film or any III–V compound but AlN. For metals, ωB97M-V's barriers are 15 kJ/mol (29%) too low on average for eight exchanges on dissolved Al and Ga. Against nine etch rates of metals' oxides they are 44 (54%) too low, and order only 8 of 14 clear pairs rightly. In our own tests, three new searches in place of the one, with an earlier and less thorough way of following them up, moved 102 barriers by 4 kJ/mol (6%) on average, 13 of them by over 10, and by at most 26. Converging and vibrating the structures again in a triple-zeta basis on every atom moved 21 smaller cases' barriers by 1.2 kJ/mol (1.4%) on average, and by at most 4. The forces leave out the grid's response. Adding it, on a finer grid, moved 34 structures' free energies by 0.3 kJ/mol on average (0.4% of a typical barrier), and by at most 3.", "separate_reactants": {"about": "The zero of every level is the cluster alone at 1 mol/L, and the etchant together with its waters at 1 mol/L, each in the continuum. Its metal has taken up no more water there, so the other levels include any that it then binds.", "cluster": {"centre": "Hf6", "centre's_charge": 1.86, "centre's_neighbours": [{"atoms": "Hf6–O5", "group": "O(Hf), which leaves", "length_ang": 1.968, "bond_order": 0.92, "charge": -0.86, "hydrogen_bonds_accepted": 0}, {"atoms": "Hf6–O7", "group": "OH", "length_ang": 1.984, "bond_order": 0.88, "charge": -0.87, "hydrogen_bonds_accepted": 0, "angle_from_the_leaving_atom": 113}, {"atoms": "Hf6–O8", "group": "OH", "length_ang": 2.009, "bond_order": 0.8, "charge": -0.87, "hydrogen_bonds_accepted": 1, "angle_from_the_leaving_atom": 103}, {"atoms": "Hf6–O9", "group": "OH", "length_ang": 1.998, "bond_order": 0.85, "charge": -0.88, "hydrogen_bonds_accepted": 0, "angle_from_the_leaving_atom": 109}], "highest_filled_eV": -10.87, "lowest_empty_eV": 0.514}, "etchant_with_its_waters": {"molecules": "F⁻ + 2 H₂O", "highest_filled_eV": -10.877, "imaginary_modes_counted_as_real_per_cm": ["32i"]}}, "mechanism": "binding first: the metal takes a new group, beside its waters or in place of one, and the bond breaks afterwards", "lowest_path_found": [{"point": "the reactants' complex", "molecules": "Hf₂H₁₀O₉ + F⁻", "free_energy_at_25_C_kJ_per_mol": {"ωB97M-V": -48.5, "PBE0-D3(BJ)": -34.3, "r²SCAN-D4": -51.0, "LC-ωPBE-D3(BJ)": -40.1, "ωB97M-V in C-PCM": -84.3}, "energy_without_thermal_terms_by_ωB97M-V_kJ_per_mol": -129.1, "centre": "Hf6", "centre's_charge": 1.76, "centre's_neighbours": [{"atoms": "Hf6–O5", "group": "O(Hf), which leaves", "length_ang": 1.992, "bond_order": 0.85, "charge": -0.88, "hydrogen_bonds_accepted": 0}, {"atoms": "Hf6–O7", "group": "OH₂", "length_ang": 2.359, "bond_order": 0.3, "charge": -0.75, "hydrogen_bonds_accepted": 0, "angle_from_the_leaving_atom": 86}, {"atoms": "Hf6–O8", "group": "OH", "length_ang": 2.023, "bond_order": 0.83, "charge": -0.88, "hydrogen_bonds_accepted": 0, "angle_from_the_leaving_atom": 101}, {"atoms": "Hf6–O9", "group": "OH", "length_ang": 2.02, "bond_order": 0.8, "charge": -0.93, "hydrogen_bonds_accepted": 0, "angle_from_the_leaving_atom": 112}, {"atoms": "Hf6–O11", "group": "OH", "length_ang": 2.032, "bond_order": 0.77, "charge": -0.91, "hydrogen_bonds_accepted": 0, "angle_from_the_leaving_atom": 118}]}, {"point": "saddle 1", "what": "Between the two ends of its descents, Hf6–F10 forms.", "unstable_mode_per_cm": "98i", "that_mode_mostly_changes": ["Hf6–F10"], "free_energy_at_25_C_kJ_per_mol": {"ωB97M-V": -31.9, "PBE0-D3(BJ)": -13.3, "r²SCAN-D4": -33.3, "LC-ωPBE-D3(BJ)": -21.6, "ωB97M-V in C-PCM": -74.3}, "energy_without_thermal_terms_by_ωB97M-V_kJ_per_mol": -113.2, "centre": "Hf6", "centre's_charge": 1.74, "centre's_neighbours": [{"atoms": "Hf6–O5", "group": "O(Hf), which leaves", "length_ang": 2.02, "bond_order": 0.79, "charge": -0.89, "hydrogen_bonds_accepted": 0}, {"atoms": "Hf6–O7", "group": "OH₂", "length_ang": 2.401, "bond_order": 0.27, "charge": -0.75, "hydrogen_bonds_accepted": 0, "angle_from_the_leaving_atom": 85}, {"atoms": "Hf6–O8", "group": "OH", "length_ang": 2.004, "bond_order": 0.84, "charge": -0.89, "hydrogen_bonds_accepted": 0, "angle_from_the_leaving_atom": 109}, {"atoms": "Hf6–O9", "group": "OH", "length_ang": 2.043, "bond_order": 0.75, "charge": -0.92, "hydrogen_bonds_accepted": 0, "angle_from_the_leaving_atom": 143}, {"atoms": "Hf6–F10", "group": "F", "length_ang": 2.87, "bond_order": 0.11, "charge": -0.71, "hydrogen_bonds_accepted": 2, "angle_from_the_leaving_atom": 77}, {"atoms": "Hf6–O11", "group": "OH", "length_ang": 2.023, "bond_order": 0.82, "charge": -0.88, "hydrogen_bonds_accepted": 0, "angle_from_the_leaving_atom": 92}]}, {"point": "intermediate 1", "what": "an intermediate with the bond whole, and a new group other than water on the metal", "molecules": "Hf₂H₁₀O₉F⁻", "free_energy_at_25_C_kJ_per_mol": {"ωB97M-V": -109.1, "PBE0-D3(BJ)": -84.6, "r²SCAN-D4": -106.4, "LC-ωPBE-D3(BJ)": -99.0, "ωB97M-V in C-PCM": -158.7}, "energy_without_thermal_terms_by_ωB97M-V_kJ_per_mol": -187.5, "centre": "Hf6", "centre's_charge": 1.71, "centre's_neighbours": [{"atoms": "Hf6–O5", "group": "O(Hf), which leaves", "length_ang": 2.025, "bond_order": 0.79, "charge": -0.89, "hydrogen_bonds_accepted": 0}, {"atoms": "Hf6–O7", "group": "OH₂", "length_ang": 2.302, "bond_order": 0.33, "charge": -0.73, "hydrogen_bonds_accepted": 0, "angle_from_the_leaving_atom": 83}, {"atoms": "Hf6–O8", "group": "OH", "length_ang": 2.031, "bond_order": 0.79, "charge": -0.9, "hydrogen_bonds_accepted": 0, "angle_from_the_leaving_atom": 100}, {"atoms": "Hf6–O9", "group": "OH₂", "length_ang": 2.304, "bond_order": 0.32, "charge": -0.73, "hydrogen_bonds_accepted": 0, "angle_from_the_leaving_atom": 85}, {"atoms": "Hf6–F10", "group": "F", "length_ang": 2.04, "bond_order": 0.57, "charge": -0.64, "hydrogen_bonds_accepted": 0, "angle_from_the_leaving_atom": 158}, {"atoms": "Hf6–O11", "group": "OH", "length_ang": 2.022, "bond_order": 0.82, "charge": -0.88, "hydrogen_bonds_accepted": 0, "angle_from_the_leaving_atom": 98}]}, {"point": "saddle 2", "what": "Between the two ends of its descents, H18 moves from O9 to O5.", "unstable_mode_per_cm": "1208i", "that_mode_mostly_changes": ["O9–H18", "O5–H18"], "free_energy_at_25_C_kJ_per_mol": {"ωB97M-V": -55.5, "PBE0-D3(BJ)": -37.8, "r²SCAN-D4": -60.5, "LC-ωPBE-D3(BJ)": -50.0, "ωB97M-V in C-PCM": -104.4}, "energy_without_thermal_terms_by_ωB97M-V_kJ_per_mol": -125.4, "centre": "Hf6", "centre's_charge": 1.74, "centre's_neighbours": [{"atoms": "Hf6–O5", "group": "OH(Hf), which leaves", "length_ang": 2.237, "bond_order": 0.4, "charge": -0.87, "hydrogen_bonds_accepted": 0}, {"atoms": "Hf6–O7", "group": "OH", "length_ang": 2.115, "bond_order": 0.57, "charge": -0.89, "hydrogen_bonds_accepted": 1, "angle_from_the_leaving_atom": 86}, {"atoms": "Hf6–O8", "group": "OH", "length_ang": 2.017, "bond_order": 0.81, "charge": -0.9, "hydrogen_bonds_accepted": 0, "angle_from_the_leaving_atom": 91}, {"atoms": "Hf6–O9", "group": "OH", "length_ang": 2.275, "bond_order": 0.36, "charge": -0.86, "hydrogen_bonds_accepted": 1, "angle_from_the_leaving_atom": 62}, {"atoms": "Hf6–F10", "group": "F", "length_ang": 2.031, "bond_order": 0.61, "charge": -0.62, "hydrogen_bonds_accepted": 0, "angle_from_the_leaving_atom": 92}, {"atoms": "Hf6–O11", "group": "OH", "length_ang": 2.036, "bond_order": 0.8, "charge": -0.89, "hydrogen_bonds_accepted": 0, "angle_from_the_leaving_atom": 166}], "other_changing_bonds": [{"atoms": "O5–H18", "length_ang": 1.206, "bond_order": 0.41}, {"atoms": "O9–H18", "length_ang": 1.224, "bond_order": 0.4}]}, {"point": "intermediate 2", "what": "an intermediate with the bond whole, and a new group other than water on the metal", "molecules": "Hf₂H₁₀O₉F⁻", "free_energy_at_25_C_kJ_per_mol": {"ωB97M-V": -113.8, "PBE0-D3(BJ)": -87.0, "r²SCAN-D4": -106.9, "LC-ωPBE-D3(BJ)": -104.6, "ωB97M-V in C-PCM": -164.5}, "energy_without_thermal_terms_by_ωB97M-V_kJ_per_mol": -188.6, "centre": "Hf6", "centre's_charge": 1.73, "centre's_neighbours": [{"atoms": "Hf6–O5", "group": "OH(Hf), which leaves", "length_ang": 2.184, "bond_order": 0.46, "charge": -0.82, "hydrogen_bonds_accepted": 0}, {"atoms": "Hf6–O7", "group": "OH₂", "length_ang": 2.311, "bond_order": 0.32, "charge": -0.73, "hydrogen_bonds_accepted": 0, "angle_from_the_leaving_atom": 80}, {"atoms": "Hf6–O8", "group": "OH", "length_ang": 2.077, "bond_order": 0.66, "charge": -0.9, "hydrogen_bonds_accepted": 1, "angle_from_the_leaving_atom": 84}, {"atoms": "Hf6–O9", "group": "OH", "length_ang": 2.031, "bond_order": 0.8, "charge": -0.89, "hydrogen_bonds_accepted": 0, "angle_from_the_leaving_atom": 99}, {"atoms": "Hf6–F10", "group": "F", "length_ang": 2.041, "bond_order": 0.59, "charge": -0.63, "hydrogen_bonds_accepted": 0, "angle_from_the_leaving_atom": 85}, {"atoms": "Hf6–O11", "group": "OH", "length_ang": 2.034, "bond_order": 0.79, "charge": -0.9, "hydrogen_bonds_accepted": 0, "angle_from_the_leaving_atom": 163}]}, {"point": "saddle 3", "what": "Between the two ends of its descents, Hf6–O5 breaks and H21 moves from O11 to O4.", "unstable_mode_per_cm": "81i", "that_mode_mostly_changes": ["O5–Hf6"], "free_energy_at_25_C_kJ_per_mol": {"ωB97M-V": -57.5, "PBE0-D3(BJ)": -39.1, "r²SCAN-D4": -58.1, "LC-ωPBE-D3(BJ)": -49.4, "ωB97M-V in C-PCM": -100.3}, "energy_without_thermal_terms_by_ωB97M-V_kJ_per_mol": -134.3, "centre": "Hf6", "centre's_charge": 1.76, "centre's_neighbours": [{"atoms": "Hf6–O5", "group": "OH(Hf), which leaves", "length_ang": 3.108, "bond_order": 0.07, "charge": -0.88, "hydrogen_bonds_accepted": 0}, {"atoms": "Hf6–O7", "group": "OH", "length_ang": 2.077, "bond_order": 0.66, "charge": -0.92, "hydrogen_bonds_accepted": 1, "angle_from_the_leaving_atom": 61}, {"atoms": "Hf6–O8", "group": "OH", "length_ang": 2.013, "bond_order": 0.82, "charge": -0.91, "hydrogen_bonds_accepted": 0, "angle_from_the_leaving_atom": 85}, {"atoms": "Hf6–O9", "group": "OH", "length_ang": 2.007, "bond_order": 0.85, "charge": -0.87, "hydrogen_bonds_accepted": 0, "angle_from_the_leaving_atom": 171}, {"atoms": "Hf6–F10", "group": "F", "length_ang": 2.041, "bond_order": 0.59, "charge": -0.63, "hydrogen_bonds_accepted": 0, "angle_from_the_leaving_atom": 81}, {"atoms": "Hf6–O11", "group": "OH", "length_ang": 2.105, "bond_order": 0.6, "charge": -0.87, "hydrogen_bonds_accepted": 1, "angle_from_the_leaving_atom": 77}], "other_changing_bonds": [{"atoms": "O4–H21", "length_ang": 1.031, "bond_order": 0.64}, {"atoms": "O11–H21", "length_ang": 1.519, "bond_order": 0.19}]}, {"point": "the products' complex", "molecules": "HfH₆O₅ + HfH₄O₄F⁻", "free_energy_at_25_C_kJ_per_mol": {"ωB97M-V": -65.4, "PBE0-D3(BJ)": -51.6, "r²SCAN-D4": -66.6, "LC-ωPBE-D3(BJ)": -59.3, "ωB97M-V in C-PCM": -105.8}, "energy_without_thermal_terms_by_ωB97M-V_kJ_per_mol": -138.6, "centre": "Hf6", "centre's_charge": 1.8, "centre's_neighbours": [{"atoms": "Hf6–O5", "group": "OH₂(Hf), which leaves", "length_ang": 3.947, "bond_order": 0, "charge": -0.73, "hydrogen_bonds_accepted": 0}, {"atoms": "Hf6–O7", "group": "OH", "length_ang": 2.099, "bond_order": 0.6, "charge": -0.87, "hydrogen_bonds_accepted": 1}, {"atoms": "Hf6–O8", "group": "OH", "length_ang": 1.993, "bond_order": 0.86, "charge": -0.91, "hydrogen_bonds_accepted": 0}, {"atoms": "Hf6–O9", "group": "OH", "length_ang": 2.061, "bond_order": 0.69, "charge": -0.89, "hydrogen_bonds_accepted": 1}, {"atoms": "Hf6–F10", "group": "F", "length_ang": 2.035, "bond_order": 0.61, "charge": -0.62, "hydrogen_bonds_accepted": 0}, {"atoms": "Hf6–O11", "group": "OH", "length_ang": 2.04, "bond_order": 0.77, "charge": -0.91, "hydrogen_bonds_accepted": 0}]}], "barrier": {"at_25_C_kJ_per_mol": {"ωB97M-V": 56.3, "PBE0-D3(BJ)": 47.9, "r²SCAN-D4": 48.8, "LC-ωPBE-D3(BJ)": 55.2, "ωB97M-V in C-PCM": 64.3}, "range_over_the_methods_kJ_per_mol": 16.4, "that_range_as_percent_of_ωB97M-V's_barrier": 29, "by_ωB97M-V_it_runs": "from intermediate 2 to saddle 3", "its_parts_by_ωB97M-V_kJ_per_mol": {"energy_in_a_vacuum": 47.2, "the_continuum": 7.1, "zero_point_energy": -0.7, "thermal_enthalpy": -3.1, "minus_T_times_entropy": 5.7}, "the_same_rise_by_the_structures'_B3LYP-D4_kJ_per_mol": 46.0, "the_same_rise_in_repeats_kJ_per_mol": {"ωB97M-V/def2-QZVPPD": 56.5, "ωB97M-V by Psi4": 56.6}}, "rates": [{"celsius": 25, "barrier_by_ωB97M-V_kJ_per_mol": 56.3, "log10_of_the_rate_per_second_with_1_mol_per_L_of_etchant": {"ωB97M-V": 2.9, "PBE0-D3(BJ)": 4.4, "r²SCAN-D4": 4.2, "LC-ωPBE-D3(BJ)": 3.1, "ωB97M-V in C-PCM": 1.5}}, {"celsius": 80, "barrier_by_ωB97M-V_kJ_per_mol": 57.5, "log10_of_the_rate_per_second_with_1_mol_per_L_of_etchant": {"ωB97M-V": 4.4, "PBE0-D3(BJ)": 5.6, "r²SCAN-D4": 5.5, "LC-ωPBE-D3(BJ)": 4.5, "ωB97M-V in C-PCM": 3.2}}], "another_path": {"mechanism": "binding first: the metal takes a new group, beside its waters or in place of one, and the bond breaks afterwards", "points": ["the reactants' complex", {"point": "saddle 4", "what": "Between the two ends of its descents, Hf6–F10 forms and H21 moves from F10 to O9.", "unstable_mode_per_cm": "105i", "that_mode_mostly_changes": ["Hf6–F10", "F10–H21"], "free_energy_at_25_C_kJ_per_mol": {"ωB97M-V": -15.6, "PBE0-D3(BJ)": 1.8, "r²SCAN-D4": -15.7, "LC-ωPBE-D3(BJ)": -10.3, "ωB97M-V in C-PCM": -63.5}, "energy_without_thermal_terms_by_ωB97M-V_kJ_per_mol": -90.8, "centre": "Hf6", "centre's_charge": 1.75, "centre's_neighbours": [{"atoms": "Hf6–O5", "group": "OH(Hf), which leaves", "length_ang": 2.178, "bond_order": 0.46, "charge": -0.82, "hydrogen_bonds_accepted": 0}, {"atoms": "Hf6–O7", "group": "OH", "length_ang": 2.028, "bond_order": 0.79, "charge": -0.9, "hydrogen_bonds_accepted": 0, "angle_from_the_leaving_atom": 87}, {"atoms": "Hf6–O8", "group": "OH", "length_ang": 1.98, "bond_order": 0.93, "charge": -0.83, "hydrogen_bonds_accepted": 0, "angle_from_the_leaving_atom": 169}, {"atoms": "Hf6–O9", "group": "OH₂", "length_ang": 2.193, "bond_order": 0.43, "charge": -0.79, "hydrogen_bonds_accepted": 0, "angle_from_the_leaving_atom": 81}, {"atoms": "Hf6–F10", "group": "F", "length_ang": 3.039, "bond_order": 0.08, "charge": -0.76, "hydrogen_bonds_accepted": 1, "angle_from_the_leaving_atom": 83}, {"atoms": "Hf6–O11", "group": "OH", "length_ang": 1.986, "bond_order": 0.9, "charge": -0.89, "hydrogen_bonds_accepted": 0, "angle_from_the_leaving_atom": 90}], "other_changing_bonds": [{"atoms": "O9–H21", "length_ang": 1.074, "bond_order": 0.57}, {"atoms": "F10–H21", "length_ang": 1.333, "bond_order": 0.25}]}, "intermediate 2", "saddle 3", "the products' complex"], "barrier_at_25_C_kJ_per_mol": {"ωB97M-V": 56.3, "PBE0-D3(BJ)": 47.9, "r²SCAN-D4": 48.8, "LC-ωPBE-D3(BJ)": 55.2, "ωB97M-V in C-PCM": 64.3}}, "net_reaction": {"about": "That bond's reaction with the neutral reagent, between separate molecules in the continuum with no explicit water, each at 1 mol/L but for water, which is pure. Against eight measured equilibria, ωB97M-V's net reactions are 28 kJ/mol (109%) too favourable for the four in which HF replaces a borate's OH, and 6 (47%) off on average for the rest. Against the NBS tables (Wagman et al., J. Phys. Chem. Ref. Data 11, Suppl. 2, 1982), ωB97M-V in SMD hydrates a lone HF 14 kJ/mol (43%) too weakly, and a water 4 kJ/mol (16%) too strongly, which by itself makes the side with HF too high.", "smiles": "F + [OH][Hf]([OH])([OH])[O][Hf]([OH])([OH])[OH] >> [OH][Hf]([OH])([OH])[F] + [OH][Hf]([OH])([OH])[OH]", "free_energy_at_25_C_kJ_per_mol": {"ωB97M-V": -49.7, "PBE0-D3(BJ)": -47.3, "r²SCAN-D4": -50.1, "LC-ωPBE-D3(BJ)": -52.9, "CCSD(T)": -40.8, "ωB97M-V in C-PCM": -46.7}, "energy_without_thermal_terms_by_ωB97M-V_kJ_per_mol": -29.5}, "other_saddles_or_held_points": {"about": "These are the structures' own B3LYP-D4 energies, with no thermal terms, above the reactants' complex. None is on the paths above.", "list": [{"between": ["the products' complex", "an intermediate with the bond whole, and a new group other than water on the metal"], "is_a_saddle": true, "energy_kJ_per_mol": 11.3, "changing_bonds_ang": ["Hf–O 2.41", "O–Hf 2.66"]}]}, "starts_in_the_search": 10200, "series": ["M(OH)₃–OM(OH)₃, in which what changes is the element M", "Hf(OH)₃ bound to a metal through O, in which what changes is the group that leaves", "Hf(OH)₃–OHf(OH)₃ with each etchant"], "structures_ang": {"the separate cluster": ["O -1.800 1.002 2.934", "Hf -0.548 -0.175 1.911", "O -1.511 -1.560 0.855", "O 0.728 -0.978 3.224", "O 0.408 0.819 0.498", "Hf 0.603 0.547 -1.441", "O 2.437 0.015 -1.981", "O -0.698 -0.933 -1.832", "O 0.066 2.229 -2.377", "H -2.575 1.449 2.565", "H -1.360 -1.530 -0.115", "H 1.362 -1.684 3.034", "H 3.184 -0.222 -1.414", "H -0.691 -1.492 -2.621", "H 0.396 2.512 -3.241"], "the reactants' complex": ["O 1.474 0.749 1.702", "Hf -0.478 0.143 1.840", "O -1.193 1.818 2.712", "O -1.266 -1.025 3.308", "O -1.244 0.327 0.023", "Hf -0.676 0.559 -1.873", "O 1.535 0.418 -1.061", "O -2.465 0.746 -2.799", "O -0.132 -1.193 -2.719", "F 1.748 -2.128 -0.941", "O -0.055 2.399 -2.471", "O 0.366 -1.875 1.126", "H 1.743 1.602 2.075", "H -1.199 2.699 2.315", "H -1.377 -1.983 3.247", "H 1.621 0.709 -0.120", "H -3.210 0.135 -2.723", "H 0.536 -1.720 -2.228", "H 0.872 2.673 -2.471", "H 0.701 -2.487 1.798", "H 1.758 -0.561 -1.028", "H 0.940 -2.004 0.288"], "saddle 1": ["O 1.546 0.599 1.876", "Hf -0.442 0.098 1.951", "O -1.130 1.881 2.615", "O -1.349 -0.905 3.476", "O -1.072 0.122 0.083", "Hf -0.444 0.402 -1.817", "O 1.764 0.362 -0.876", "O -0.154 2.362 -2.114", "O 0.495 -0.530 -3.374", "F 0.836 -2.049 -1.047", "O -2.316 0.190 -2.556", "O 0.312 -1.983 1.359", "H 1.847 1.433 2.265", "H -1.154 2.700 2.101", "H -1.452 -1.867 3.490", "H 1.781 0.582 0.091", "H -0.863 3.017 -2.181", "H 0.921 -1.380 -3.187", "H -2.501 0.077 -3.499", "H 1.005 -2.418 1.878", "H 1.810 -0.626 -0.891", "H 0.559 -2.067 0.359"], "intermediate 1": ["O -0.006 -2.016 2.846", "Hf 0.469 -0.316 1.767", "O 1.670 -1.567 0.565", "O 0.099 0.824 3.449", "O -0.986 0.008 0.484", "Hf -1.169 0.365 -1.501", "O 0.611 1.777 -1.130", "O -2.502 -1.089 -1.988", "O 0.500 -1.209 -1.724", "F -0.582 0.772 -3.412", "O -2.519 1.866 -1.380", "O 1.766 1.226 1.136", "H -0.336 -1.978 3.755", "H 1.800 -2.498 0.793", "H -0.221 0.450 4.280", "H 1.256 1.891 -1.843", "H -2.246 -2.017 -2.078", "H 1.147 -1.096 -2.436", "H -2.824 2.385 -2.136", "H 1.021 -1.409 -0.871", "H 1.132 1.633 -0.267", "H 1.919 2.002 1.692"], "saddle 2": ["O -2.600 -1.524 2.130", "Hf -0.733 -0.970 1.563", "O 0.088 -2.607 2.412", "O -1.798 0.838 0.636", "O 0.004 -1.135 -0.278", "Hf 1.275 0.322 -1.404", "O -0.426 1.579 -1.388", "O 2.040 1.033 0.321", "O -0.027 -1.098 -2.615", "F 2.726 -1.068 -1.702", "O 2.157 1.487 -2.821", "O 0.300 0.443 2.604", "H -3.394 -1.051 1.845", "H 0.966 -2.970 2.230", "H -1.287 1.230 -0.165", "H -2.085 1.573 1.198", "H 1.565 0.922 1.168", "H -0.260 -1.338 -1.438", "H 1.765 2.302 -3.163", "H -0.804 -0.685 -3.019", "H -0.303 2.533 -1.486", "H 0.830 0.184 3.371"], "intermediate 2": ["O -0.065 -0.535 -2.268", "Hf -1.509 -1.092 -0.897", "O -3.337 -0.187 -0.763", "O -2.197 -2.654 -1.969", "O -0.852 0.724 0.144", "Hf 1.002 1.345 1.116", "O 1.822 0.638 -0.926", "O 1.032 -0.610 1.816", "O 0.229 2.146 2.814", "F 0.688 3.128 0.173", "O 2.969 1.694 1.503", "O -0.836 -2.183 0.639", "H 0.153 -1.137 -2.994", "H -4.103 -0.622 -1.162", "H -2.846 -2.778 -2.672", "H 2.636 0.113 -0.920", "H 1.850 -1.009 2.144", "H 0.112 1.618 3.616", "H 3.707 1.507 0.908", "H -0.136 -1.713 1.165", "H 1.155 0.148 -1.512", "H -1.474 1.461 0.047"], "saddle 3": ["O -0.541 -1.211 3.628", "Hf -0.181 -0.008 2.046", "O 0.613 1.450 3.180", "O -1.153 -1.651 0.811", "O 1.376 -0.384 0.837", "Hf 0.642 0.024 -2.155", "O 2.056 1.278 -1.294", "O -0.898 1.107 -1.442", "O 0.451 0.430 -4.111", "F 2.212 -1.260 -2.382", "O -0.441 -1.705 -1.636", "O -1.688 1.133 1.274", "H -0.762 -2.148 3.526", "H 1.033 2.278 2.913", "H -2.106 -1.811 0.889", "H 1.748 2.164 -1.054", "H -1.248 1.184 -0.530", "H -0.246 1.013 -4.444", "H 0.016 -2.544 -1.789", "H 1.823 0.317 0.319", "H -0.908 -1.695 -0.190", "H -1.798 2.037 1.603"], "the products' complex": ["O 2.001 -0.306 -0.424", "Hf 0.818 -1.676 -1.237", "O 1.831 -3.346 -0.717", "O 0.987 -2.080 -3.215", "O -0.435 0.104 -1.916", "Hf -0.717 1.517 1.759", "O -0.791 2.028 -0.276", "O -1.762 -0.150 1.442", "O 1.332 1.497 1.537", "F -0.429 1.200 3.748", "O -1.806 3.159 2.287", "O -0.912 -2.159 -0.259", "H 1.782 0.348 0.285", "H 2.272 -3.515 0.126", "H 0.814 -1.407 -3.887", "H -0.329 2.815 -0.599", "H -1.475 -0.880 0.843", "H -1.287 -0.083 -2.337", "H -2.221 3.681 1.586", "H 1.871 1.381 2.332", "H -0.588 0.888 -1.266", "H -0.955 -3.016 0.188"], "saddle 4": ["O 2.383 -0.189 -3.000", "Hf 1.532 -0.178 -1.221", "O 1.302 1.851 -1.093", "O 3.068 -1.050 -0.218", "O 0.555 -0.216 0.744", "Hf -1.366 0.599 1.369", "O -0.627 0.653 3.257", "O -3.225 0.968 1.942", "O -2.085 -0.903 -0.058", "F -2.034 -2.328 1.835", "O -0.982 2.287 0.395", "O -0.101 -1.303 -1.761", "H 2.803 -0.225 -3.862", "H 1.515 2.405 -1.858", "H 3.883 -1.262 -0.695", "H 0.308 0.500 3.450", "H -4.132 0.875 2.247", "H -1.396 -1.126 -0.752", "H -0.159 2.279 -0.155", "H 1.152 -0.458 1.468", "H -2.117 -1.697 0.663", "H -0.276 -1.482 -2.696"]}, "run_times": ["search by a learned potential (OrbMol-v2) plus a model of solvation, 5 runs (7 to 22 atoms): 68 to 2,474 s each on 16 vCPUs (AMD EPYC, Intel Xeon).", "convergence of saddles, with the descents to their ends, by B3LYP-D4 in C-PCM water, in PySCF, 8 runs (22 atoms): 85 to 1,261 s each on 8 vCPUs (AMD EPYC).", "relaxation of the lowest candidates by B3LYP-D4 in C-PCM water, in PySCF, 6 runs (15 to 22 atoms): 41 to 607 s each on 8 vCPUs (AMD EPYC, Intel Xeon).", "vibrations by B3LYP-D4 in C-PCM water, in PySCF, 9 runs (15 to 22 atoms): 311 to 1,400 s each on 16 vCPUs (AMD EPYC, Intel Xeon).", "def2-TZVPD single points in PySCF, in four functionals in SMD water, and in ωB97M-V also in C-PCM and a vacuum, 16 runs (2 to 22 atoms): 11 to 1,492 s each on 4 vCPUs (AMD EPYC, Intel Xeon).", "search by a learned potential (OrbMol-v2) plus a model of solvation, 4 runs (2 to 9 atoms): 11 to 398 s each on 4 vCPUs (AMD EPYC).", "relaxation of the lowest candidates by B3LYP-D4 in C-PCM water, in PySCF, 4 runs (2 to 9 atoms): 12 to 189 s each on 4 vCPUs (AMD EPYC, Intel Xeon).", "vibrations by B3LYP-D4 in C-PCM water, in PySCF, 4 runs (2 to 9 atoms): 7 to 174 s each on 4 vCPUs (AMD EPYC).", "ωB97M-V/def2-QZVPPD single point in SMD water, in PySCF, 8 runs (22 atoms): 267 to 343 s each on 16 vCPUs (AMD EPYC, Intel Xeon).", "ωB97M-V/def2-QZVPPD single point in SMD water, in PySCF (15 atoms): 206 s on 8 vCPUs (AMD EPYC).", "ωB97M-V/def2-QZVPPD single point in SMD water, in PySCF (7 atoms): 26 s on 4 vCPUs (Intel Xeon)."]}